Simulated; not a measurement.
{"material": "amorphous BaCaO₂ on GaN", "family": "amorphous insulators on GaN and silicon carbide", "design": {"channel": "GaN", "host": "Ca", "guest": "Ba", "share": 0.5, "nitrogen": 0}, "what": "one periodic stack of amorphous BaCaO₂ and GaN(0001), with two interfaces", "formula": "Ba26Ca26Ga120H18N120O61", "method": "Quenched from the melt with the learned potential PET-MAD, and partly relaxed in r²SCAN with the channel's inner planes held. The barriers use this stack's line-up, HSE06 edges for the channel, and dielectric-dependent PBE0 edges for the vibrating glass. The channel is two mirrored halves, whose backs are capped with hydrogen and face each other across a gap.", "check_against_measurements": {"summary": "Barriers for holes were compared with 18 photoemission values from three groups, mostly of simple oxides on GaN. A change of insulator within one group's values was 0.63 eV off, against 1.03 eV for predicting no change, but among the metal oxides alone it was hardly better than predicting no change. Barriers for electrons failed the same check (1.6 eV off, no better than no change), and oxynitrides, the interface's own dipole and the other properties are unchecked.", "properties": {"barrier for holes": {"bar": "missed, with an error in a change of 0.63 eV, where 0.5 was allowed and predicting no change gives 1.03", "least_change_taken_as_resolved": "0.65 eV"}}, "failed": {"barrier for electrons": "an error in a change of 1.63 eV, against a bar of 0.50 and 1.60 for predicting no change"}}, "known_limit": "Against 12 measured cases on GaN and SiC, ten of this method's conduction edges were within about 0.8 eV, as often high as low. MgO's was about 3 eV too low, and that of an oxide of Al and Ti 1.5 eV too high. So a change in the barrier for electrons between insulators was no better than predicting none.", "caveats": ["By our own rule, a cell is partly crystallised if its cations' strongest Bragg peak is over half a perfect crystal's. Glassy ones have 0.15 to 0.4 of it, and some lie between.", "The hybrid's gaps of these glasses can miss those of real films by about 2 eV either way. Silica's is 9.9 eV against a measured 8.9 (Afanas'ev and Stesmans, 2000), and MgO's barriers on GaN are 2.3 eV for holes and 0.1 for electrons, against a measured 1.2 and 2.8 (Supardan and colleagues, 2019)."], "quench_ps": 13.8, "partly_crystallised": false, "strongest_bragg_peak_of_the_cations": 0.365, "barriers_ev": {"electrons": 1.071, "holes": -0.169}, "r2scan_gap_at_one_k_point_ev": 0.815, "largest_force_left_ev_angstrom": 0.221, "structure_from_learned_potential": {"lattice_angstrom": [[9.567, 5.524, 0.0], [-9.567, 5.524, 0.0], [0.0, 0.0, 60.499]], "sites_fractional": [["Ga", 0.9968, 0.4992, 0.456], ["Ga", 0.1609, 0.8307, 0.4642], ["Ga", 0.0034, 0.9959, 0.4632], ["Ga", 0.1603, 0.3306, 0.4674], ["Ga", 0.3335, 0.6648, 0.4668], ["Ga", 0.3383, 0.1674, 0.4544], ["Ga", 0.4959, 0.4947, 0.4672], ["Ga", 0.6735, 0.8559, 0.4641], ["Ga", 0.4916, 0.003, 0.466], ["Ga", 0.6779, 0.3269, 0.4644], ["Ga", 0.8296, 0.6648, 0.4657], ["Ga", 0.8177, 0.1461, 0.4641], ["N", 0.1684, 0.6652, 0.4532], ["N", 0.327, 0.9941, 0.4517], ["N", 0.1695, 0.1705, 0.4532], ["N", 0.329, 0.495, 0.4552], ["N", 0.4964, 0.836, 0.4547], ["N", 0.5101, 0.3356, 0.4536], ["N", 0.6615, 0.6719, 0.4562], ["N", 0.8437, 0.0008, 0.4511], ["N", 0.6608, 0.1576, 0.4525], ["N", 0.8297, 0.5005, 0.4522], ["N", 0.9945, 0.8258, 0.4527], ["N", 0.9902, 0.325, 0.4547], ["Ga", 0.1703, 0.6693, 0.4204], ["Ga", 0.3332, 0.996, 0.4197], ["Ga", 0.1633, 0.1671, 0.4203], ["Ga", 0.3329, 0.4994, 0.4224], ["Ga", 0.4996, 0.8337, 0.4219], ["Ga", 0.5052, 0.3382, 0.4204], ["Ga", 0.666, 0.6682, 0.4224], ["Ga", 0.834, 0.9993, 0.4199], ["Ga", 0.6655, 0.165, 0.4209], ["Ga", 0.8305, 0.5008, 0.4199], ["Ga", 0.9989, 0.8319, 0.421], ["Ga", 0.9989, 0.329, 0.4208], ["N", 0.0, 0.5, 0.4103], ["N", 0.1667, 0.8333, 0.4103], ["N", 0.0, 0.0, 0.4103], ["N", 0.1667, 0.3333, 0.4103], ["N", 0.3333, 0.6667, 0.4103], ["N", 0.3333, 0.1667, 0.4103], ["N", 0.5, 0.5, 0.4103], ["N", 0.6667, 0.8333, 0.4103], ["N", 0.5, 0.0, 0.4103], ["N", 0.6667, 0.3333, 0.4103], ["N", 0.8333, 0.6667, 0.4103], ["N", 0.8333, 0.1667, 0.4103], ["Ga", 0.0, 0.5, 0.3779], ["Ga", 0.1667, 0.8333, 0.3779], ["Ga", 0.0, 0.0, 0.3779], ["Ga", 0.1667, 0.3333, 0.3779], ["Ga", 0.3333, 0.6667, 0.3779], ["Ga", 0.3333, 0.1667, 0.3779], ["Ga", 0.5, 0.5, 0.3779], ["Ga", 0.6667, 0.8333, 0.3779], ["Ga", 0.5, 0.0, 0.3779], ["Ga", 0.6667, 0.3333, 0.3779], ["Ga", 0.8333, 0.6667, 0.3779], ["Ga", 0.8333, 0.1667, 0.3779], ["N", 0.1667, 0.6667, 0.3673], ["N", 0.3333, 1.0, 0.3673], ["N", 0.1667, 0.1667, 0.3673], ["N", 0.3333, 0.5, 0.3673], ["N", 0.5, 0.8333, 0.3673], ["N", 0.5, 0.3333, 0.3673], ["N", 0.6667, 0.6667, 0.3673], ["N", 0.8333, 1.0, 0.3673], ["N", 0.6667, 0.1667, 0.3673], ["N", 0.8333, 0.5, 0.3673], ["N", 0.0, 0.8333, 0.3673], ["N", 1.0, 0.3333, 0.3673], ["Ga", 0.1667, 0.6667, 0.335], ["Ga", 0.3333, 1.0, 0.335], ["Ga", 0.1667, 0.1667, 0.335], ["Ga", 0.3333, 0.5, 0.335], ["Ga", 0.5, 0.8333, 0.335], ["Ga", 0.5, 0.3333, 0.335], ["Ga", 0.6667, 0.6667, 0.335], ["Ga", 0.8333, 1.0, 0.335], ["Ga", 0.6667, 0.1667, 0.335], ["Ga", 0.8333, 0.5, 0.335], ["Ga", 0.0, 0.8333, 0.335], ["Ga", 1.0, 0.3333, 0.335], ["N", 0.0, 0.5, 0.3244], ["N", 0.1667, 0.8333, 0.3244], ["N", 0.0, 0.0, 0.3244], ["N", 0.1667, 0.3333, 0.3244], ["N", 0.3333, 0.6667, 0.3244], ["N", 0.3333, 0.1667, 0.3244], ["N", 0.5, 0.5, 0.3244], ["N", 0.6667, 0.8333, 0.3244], ["N", 0.5, 0.0, 0.3244], ["N", 0.6667, 0.3333, 0.3244], ["N", 0.8333, 0.6667, 0.3244], ["N", 0.8333, 0.1667, 0.3244], ["Ga", 0.0, 0.5, 0.2921], ["Ga", 0.1667, 0.8333, 0.2921], ["Ga", 0.0, 0.0, 0.2921], ["Ga", 0.1667, 0.3333, 0.2921], ["Ga", 0.3333, 0.6667, 0.2921], ["Ga", 0.3333, 0.1667, 0.2921], ["Ga", 0.5, 0.5, 0.2921], ["Ga", 0.6667, 0.8333, 0.2921], ["Ga", 0.5, 0.0, 0.2921], ["Ga", 0.6667, 0.3333, 0.2921], ["Ga", 0.8333, 0.6667, 0.2921], ["Ga", 0.8333, 0.1667, 0.2921], ["N", 0.1667, 0.6667, 0.2815], ["N", 0.3333, 1.0, 0.2815], ["N", 0.1667, 0.1667, 0.2815], ["N", 0.3333, 0.5, 0.2815], ["N", 0.5, 0.8333, 0.2815], ["N", 0.5, 0.3333, 0.2815], ["N", 0.6667, 0.6667, 0.2815], ["N", 0.8333, 1.0, 0.2815], ["N", 0.6667, 0.1667, 0.2815], ["N", 0.8333, 0.5, 0.2815], ["N", 0.0, 0.8333, 0.2815], ["N", 1.0, 0.3333, 0.2815], ["H", 0.3333, 1.0, 0.2646], ["H", 0.1667, 0.1667, 0.2646], ["H", 0.3333, 0.5, 0.2646], ["H", 0.5, 0.8333, 0.2646], ["H", 0.6667, 0.6667, 0.2646], ["H", 0.6667, 0.1667, 0.2646], ["H", 0.8333, 0.5, 0.2646], ["H", 0.0, 0.8333, 0.2646], ["H", 1.0, 0.3333, 0.2646], ["Ga", 0.9979, 0.4949, 0.9962], ["Ga", 0.1644, 0.8323, 0.9971], ["Ga", 0.0026, 0.0056, 0.9976], ["Ga", 0.1805, 0.3378, 0.999], ["Ga", 0.3324, 0.678, 0.9981], ["Ga", 0.3341, 0.1687, 0.0069], ["Ga", 0.4986, 0.5036, 0.0067], ["Ga", 0.6718, 0.8345, 0.9979], ["Ga", 0.5022, 0.0027, 0.0085], ["Ga", 0.6564, 0.3216, 0.9978], ["Ga", 0.8291, 0.6591, 0.9984], ["Ga", 0.8337, 0.1645, 0.9979], ["N", 0.1616, 0.6662, 0.0095], ["N", 0.3314, 0.9992, 0.0112], ["N", 0.1675, 0.1674, 0.0116], ["N", 0.3354, 0.5118, 0.011], ["N", 0.5031, 0.8352, 0.011], ["N", 0.5005, 0.3367, 0.0119], ["N", 0.6682, 0.6683, 0.0109], ["N", 0.835, 0.0, 0.0099], ["N", 0.6703, 0.1691, 0.0116], ["N", 0.8272, 0.4896, 0.0089], ["N", 0.9973, 0.8325, 0.009], ["N", 0.0059, 0.3315, 0.0087], ["Ga", 0.1648, 0.6658, 0.0417], ["Ga", 0.33, 0.9971, 0.0445], ["Ga", 0.1631, 0.1663, 0.0436], ["Ga", 0.3308, 0.5013, 0.0435], ["Ga", 0.5005, 0.8295, 0.0434], ["Ga", 0.5027, 0.3343, 0.0445], ["Ga", 0.6703, 0.6699, 0.0433], ["Ga", 0.8339, 0.0005, 0.042], ["Ga", 0.6713, 0.1705, 0.0437], ["Ga", 0.8339, 0.4991, 0.0415], ["Ga", 0.9996, 0.8336, 0.0415], ["Ga", 0.0004, 0.3338, 0.0415], ["N", 0.0, 0.5, 0.0535], ["N", 0.1667, 0.8333, 0.0535], ["N", 0.0, 0.0, 0.0535], ["N", 0.1667, 0.3333, 0.0535], ["N", 0.3333, 0.6667, 0.0535], ["N", 0.3333, 0.1667, 0.0535], ["N", 0.5, 0.5, 0.0535], ["N", 0.6667, 0.8333, 0.0535], ["N", 0.5, 0.0, 0.0535], ["N", 0.6667, 0.3333, 0.0535], ["N", 0.8333, 0.6667, 0.0535], ["N", 0.8333, 0.1667, 0.0535], ["Ga", 0.0, 0.5, 0.0859], ["Ga", 0.1667, 0.8333, 0.0859], ["Ga", 0.0, 0.0, 0.0859], ["Ga", 0.1667, 0.3333, 0.0859], ["Ga", 0.3333, 0.6667, 0.0859], ["Ga", 0.3333, 0.1667, 0.0859], ["Ga", 0.5, 0.5, 0.0859], ["Ga", 0.6667, 0.8333, 0.0859], ["Ga", 0.5, 0.0, 0.0859], ["Ga", 0.6667, 0.3333, 0.0859], ["Ga", 0.8333, 0.6667, 0.0859], ["Ga", 0.8333, 0.1667, 0.0859], ["N", 0.1667, 0.6667, 0.0964], ["N", 0.3333, 1.0, 0.0964], ["N", 0.1667, 0.1667, 0.0964], ["N", 0.3333, 0.5, 0.0964], ["N", 0.5, 0.8333, 0.0964], ["N", 0.5, 0.3333, 0.0964], ["N", 0.6667, 0.6667, 0.0964], ["N", 0.8333, 1.0, 0.0964], ["N", 0.6667, 0.1667, 0.0964], ["N", 0.8333, 0.5, 0.0964], ["N", 0.0, 0.8333, 0.0964], ["N", 1.0, 0.3333, 0.0964], ["Ga", 0.1667, 0.6667, 0.1288], ["Ga", 0.3333, 1.0, 0.1288], ["Ga", 0.1667, 0.1667, 0.1288], ["Ga", 0.3333, 0.5, 0.1288], ["Ga", 0.5, 0.8333, 0.1288], ["Ga", 0.5, 0.3333, 0.1288], ["Ga", 0.6667, 0.6667, 0.1288], ["Ga", 0.8333, 1.0, 0.1288], ["Ga", 0.6667, 0.1667, 0.1288], ["Ga", 0.8333, 0.5, 0.1288], ["Ga", 0.0, 0.8333, 0.1288], ["Ga", 1.0, 0.3333, 0.1288], ["N", 0.0, 0.5, 0.1394], ["N", 0.1667, 0.8333, 0.1394], ["N", 0.0, 0.0, 0.1394], ["N", 0.1667, 0.3333, 0.1394], ["N", 0.3333, 0.6667, 0.1394], ["N", 0.3333, 0.1667, 0.1394], ["N", 0.5, 0.5, 0.1394], ["N", 0.6667, 0.8333, 0.1394], ["N", 0.5, 0.0, 0.1394], ["N", 0.6667, 0.3333, 0.1394], ["N", 0.8333, 0.6667, 0.1394], ["N", 0.8333, 0.1667, 0.1394], ["Ga", 0.0, 0.5, 0.1717], ["Ga", 0.1667, 0.8333, 0.1717], ["Ga", 0.0, 0.0, 0.1717], ["Ga", 0.1667, 0.3333, 0.1717], ["Ga", 0.3333, 0.6667, 0.1717], ["Ga", 0.3333, 0.1667, 0.1717], ["Ga", 0.5, 0.5, 0.1717], ["Ga", 0.6667, 0.8333, 0.1717], ["Ga", 0.5, 0.0, 0.1717], ["Ga", 0.6667, 0.3333, 0.1717], ["Ga", 0.8333, 0.6667, 0.1717], ["Ga", 0.8333, 0.1667, 0.1717], ["N", 0.1667, 0.6667, 0.1823], ["N", 0.3333, 1.0, 0.1823], ["N", 0.1667, 0.1667, 0.1823], ["N", 0.3333, 0.5, 0.1823], ["N", 0.5, 0.8333, 0.1823], ["N", 0.5, 0.3333, 0.1823], ["N", 0.6667, 0.6667, 0.1823], ["N", 0.8333, 1.0, 0.1823], ["N", 0.6667, 0.1667, 0.1823], ["N", 0.8333, 0.5, 0.1823], ["N", 0.0, 0.8333, 0.1823], ["N", 1.0, 0.3333, 0.1823], ["H", 0.3333, 1.0, 0.1992], ["H", 0.1667, 0.1667, 0.1992], ["H", 0.3333, 0.5, 0.1992], ["H", 0.5, 0.8333, 0.1992], ["H", 0.6667, 0.6667, 0.1992], ["H", 0.6667, 0.1667, 0.1992], ["H", 0.8333, 0.5, 0.1992], ["H", 0.0, 0.8333, 0.1992], ["H", 1.0, 0.3333, 0.1992], ["Ca", 0.9797, 0.8346, 0.9538], ["Ca", 0.8752, 0.2752, 0.6701], ["O", 0.4599, 0.0406, 0.4943], ["O", 0.1177, 0.302, 0.497], ["Ba", 0.108, 0.9095, 0.896], ["O", 0.7409, 0.3204, 0.4926], ["O", 0.5993, 0.5041, 0.6093], ["O", 0.6888, 0.3717, 0.6633], ["Ba", 0.5691, 0.9725, 0.9558], ["Ba", 0.9933, 0.4374, 0.5108], ["Ca", 0.5441, 0.6268, 0.6907], ["O", 0.1616, 0.9721, 0.7273], ["Ca", 0.7974, 0.2721, 0.566], ["Ba", 0.8796, 0.9355, 0.6728], ["Ba", 0.2711, 0.1892, 0.7009], ["O", 0.66, 0.1862, 0.6024], ["O", 0.2215, 0.2834, 0.5917], ["O", 0.2721, 0.5837, 0.6078], ["Ca", 0.3212, 0.8408, 0.5149], ["O", 0.6972, 0.0495, 0.6541], ["O", 0.7019, 0.3854, 0.5456], ["O", 0.0349, 0.0437, 0.9684], ["O", 0.3544, 0.4415, 0.8508], ["O", 0.7839, 0.9499, 0.7102], ["Ba", 0.2229, 0.8198, 0.6998], ["Ca", 0.03, 0.0697, 0.5917], ["O", 0.492, 0.3984, 0.9275], ["O", 0.0358, 0.7498, 0.9242], ["Ca", 0.1607, 0.6589, 0.9459], ["O", 0.1818, 0.8612, 0.9676], ["Ca", 0.4069, 0.6638, 0.742], ["O", 0.9761, 0.0363, 0.6279], ["Ba", 0.2564, 0.7003, 0.57], ["Ca", 0.4532, 0.5821, 0.5928], ["Ca", 0.5822, 0.9625, 0.7038], ["O", 0.5332, 0.915, 0.5387], ["O", 0.8717, 0.2178, 0.5328], ["O", 0.2638, 0.4357, 0.7252], ["O", 0.349, 0.718, 0.9689], ["Ba", 0.4482, 0.5729, 0.9505], ["O", 0.9783, 0.4797, 0.5784], ["Ca", 0.1702, 0.944, 0.5615], ["Ba", 0.8522, 0.7934, 0.7297], ["Ba", 0.0363, 0.276, 0.9479], ["O", 0.4211, 0.7369, 0.6841], ["O", 0.2348, 0.5075, 0.9259], ["O", 0.0486, 0.2248, 0.6832], ["Ca", 0.2176, 0.4695, 0.6912], ["O", 0.3234, 0.9638, 0.5866], ["O", 0.6516, 0.8241, 0.9684], ["Ca", 0.6493, 0.1112, 0.5156], ["Ca", 0.5371, 0.4401, 0.6476], ["O", 0.6526, 0.6997, 0.6561], ["O", 0.8105, 0.8531, 0.5366], ["Ba", 0.7878, 0.7629, 0.6185], ["O", 0.1586, 0.8331, 0.4936], ["O", 0.9129, 0.75, 0.6939], ["Ca", 0.5116, 0.1152, 0.6529], ["Ba", 0.944, 0.1984, 0.7218], ["Ca", 0.5322, 0.8228, 0.6517], ["Ba", 0.3193, 0.3808, 0.8971], ["Ba", 0.1857, 0.6288, 0.6436], ["O", 0.7294, 0.008, 0.4881], ["O", 0.4697, 0.2683, 0.7294], ["O", 0.0209, 0.996, 0.4929], ["O", 0.4331, 0.0698, 0.6882], ["O", 0.9988, 0.4847, 0.9662], ["Ca", 0.8886, 0.5865, 0.6717], ["Ba", 0.3631, 0.0387, 0.7491], ["O", 0.3827, 0.2038, 0.6348], ["O", 0.379, 0.4242, 0.6733], ["O", 0.2565, 0.3513, 0.9716], ["O", 0.4819, 0.4471, 0.4966], ["O", 0.3878, 0.8947, 0.6361], ["Ca", 0.7166, 0.9374, 0.5624], ["Ba", 0.452, 0.2527, 0.5925], ["O", 0.7977, 0.1542, 0.9686], ["O", 0.1109, 0.7552, 0.5405], ["O", 0.4052, 0.8609, 0.7312], ["O", 0.3345, 0.6724, 0.4967], ["Ba", 0.5287, 0.6811, 0.5228], ["O", 0.9843, 0.6815, 0.6385], ["Ca", 0.4447, 0.4371, 0.7453], ["O", 0.1879, 0.1165, 0.5407], ["Ba", 0.3121, 0.1724, 0.9501], ["O", 0.583, 0.6337, 0.7274], ["O", 0.8228, 0.6341, 0.4954], ["O", 0.5707, 0.2554, 0.971], ["Ba", 0.7327, 0.4468, 0.9434], ["O", 0.9709, 0.3354, 0.6319], ["Ba", 0.1693, 0.3204, 0.5505], ["Ca", 0.9823, 0.8129, 0.5141], ["Ca", 0.0806, 0.3838, 0.5987], ["Ca", 0.6648, 0.4407, 0.512], ["Ba", 0.3641, 0.5364, 0.8178], ["Ca", 0.9052, 0.0549, 0.5152], ["O", 0.0454, 0.5158, 0.6799], ["O", 0.8918, 0.1458, 0.5821], ["O", 0.1767, 0.1225, 0.9138], ["Ba", 0.1836, 0.2678, 0.6421], ["Ba", 0.8137, 0.437, 0.6189], ["Ba", 0.8715, 0.6259, 0.563], ["Ca", 0.497, 0.9555, 0.6031], ["Ba", 0.1766, 0.9268, 0.6227], ["O", 0.8027, 0.6428, 0.9688], ["Ba", 0.28, 0.1627, 0.5042], ["Ca", 0.8096, 0.1135, 0.6201], ["O", 0.6138, 0.8321, 0.5964], ["Ca", 0.6082, 0.2784, 0.7006], ["O", 0.7535, 0.205, 0.7046], ["O", 0.3759, 0.5639, 0.5569], ["O", 0.4167, 0.5521, 0.7745], ["O", 0.9995, 0.8557, 0.587]]}, "structure_after_r2scan": {"lattice_angstrom": [[9.567, 5.524, 0.0], [-9.567, 5.524, 0.0], [0.0, 0.0, 60.499]], "sites_fractional": [["Ga", 0.9984, 0.4999, 0.4576], ["Ga", 0.158, 0.8248, 0.4644], ["Ga", 0.0072, 0.9974, 0.4636], ["Ga", 0.1595, 0.3318, 0.4677], ["Ga", 0.3377, 0.6664, 0.4666], ["Ga", 0.3365, 0.1663, 0.4552], ["Ga", 0.4954, 0.4955, 0.4674], ["Ga", 0.6742, 0.8564, 0.4638], ["Ga", 0.491, 0.0032, 0.4657], ["Ga", 0.6759, 0.3287, 0.4653], ["Ga", 0.8287, 0.6675, 0.466], ["Ga", 0.8197, 0.1474, 0.4638], ["N", 0.1704, 0.6631, 0.4529], ["N", 0.324, 0.9922, 0.4519], ["N", 0.1696, 0.172, 0.4529], ["N", 0.3291, 0.4948, 0.4551], ["N", 0.4992, 0.8391, 0.4542], ["N", 0.5086, 0.3348, 0.4537], ["N", 0.6605, 0.672, 0.4557], ["N", 0.8456, 0.0012, 0.4512], ["N", 0.6622, 0.1608, 0.4529], ["N", 0.8311, 0.502, 0.4531], ["N", 0.9946, 0.8263, 0.4528], ["N", 0.9903, 0.3254, 0.4544], ["Ga", 0.1699, 0.6684, 0.4207], ["Ga", 0.3326, 0.996, 0.42], ["Ga", 0.1636, 0.1675, 0.4206], ["Ga", 0.3327, 0.4993, 0.4225], ["Ga", 0.4997, 0.834, 0.4218], ["Ga", 0.5049, 0.3378, 0.4208], ["Ga", 0.6658, 0.6682, 0.4225], ["Ga", 0.8346, 0.9994, 0.4201], ["Ga", 0.6656, 0.1656, 0.4212], ["Ga", 0.8313, 0.5011, 0.4207], ["Ga", 0.9988, 0.832, 0.4212], ["Ga", 0.999, 0.3299, 0.4211], ["N", 0.0, 0.5, 0.4103], ["N", 0.1667, 0.8333, 0.4103], ["N", 0.0, 0.0, 0.4103], ["N", 0.1667, 0.3333, 0.4103], ["N", 0.3333, 0.6667, 0.4103], ["N", 0.3333, 0.1667, 0.4103], ["N", 0.5, 0.5, 0.4103], ["N", 0.6667, 0.8333, 0.4103], ["N", 0.5, 0.0, 0.4103], ["N", 0.6667, 0.3333, 0.4103], ["N", 0.8333, 0.6667, 0.4103], ["N", 0.8333, 0.1667, 0.4103], ["Ga", 0.0, 0.5, 0.3779], ["Ga", 0.1667, 0.8333, 0.3779], ["Ga", 0.0, 0.0, 0.3779], ["Ga", 0.1667, 0.3333, 0.3779], ["Ga", 0.3333, 0.6667, 0.3779], ["Ga", 0.3333, 0.1667, 0.3779], ["Ga", 0.5, 0.5, 0.3779], ["Ga", 0.6667, 0.8333, 0.3779], ["Ga", 0.5, 0.0, 0.3779], ["Ga", 0.6667, 0.3333, 0.3779], ["Ga", 0.8333, 0.6667, 0.3779], ["Ga", 0.8333, 0.1667, 0.3779], ["N", 0.1667, 0.6667, 0.3673], ["N", 0.3333, 1.0, 0.3673], ["N", 0.1667, 0.1667, 0.3673], ["N", 0.3333, 0.5, 0.3673], ["N", 0.5, 0.8333, 0.3673], ["N", 0.5, 0.3333, 0.3673], ["N", 0.6667, 0.6667, 0.3673], ["N", 0.8333, 1.0, 0.3673], ["N", 0.6667, 0.1667, 0.3673], ["N", 0.8333, 0.5, 0.3673], ["N", 0.0, 0.8333, 0.3673], ["N", 1.0, 0.3333, 0.3673], ["Ga", 0.1667, 0.6667, 0.335], ["Ga", 0.3333, 1.0, 0.335], ["Ga", 0.1667, 0.1667, 0.335], ["Ga", 0.3333, 0.5, 0.335], ["Ga", 0.5, 0.8333, 0.335], ["Ga", 0.5, 0.3333, 0.335], ["Ga", 0.6667, 0.6667, 0.335], ["Ga", 0.8333, 1.0, 0.335], ["Ga", 0.6667, 0.1667, 0.335], ["Ga", 0.8333, 0.5, 0.335], ["Ga", 0.0, 0.8333, 0.335], ["Ga", 1.0, 0.3333, 0.335], ["N", 0.0, 0.5, 0.3244], ["N", 0.1667, 0.8333, 0.3244], ["N", 0.0, 0.0, 0.3244], ["N", 0.1667, 0.3333, 0.3244], ["N", 0.3333, 0.6667, 0.3244], ["N", 0.3333, 0.1667, 0.3244], ["N", 0.5, 0.5, 0.3244], ["N", 0.6667, 0.8333, 0.3244], ["N", 0.5, 0.0, 0.3244], ["N", 0.6667, 0.3333, 0.3244], ["N", 0.8333, 0.6667, 0.3244], ["N", 0.8333, 0.1667, 0.3244], ["Ga", 0.0, 0.5, 0.2921], ["Ga", 0.1667, 0.8333, 0.2921], ["Ga", 0.0, 0.0, 0.2921], ["Ga", 0.1667, 0.3333, 0.2921], ["Ga", 0.3333, 0.6667, 0.2921], ["Ga", 0.3333, 0.1667, 0.2921], ["Ga", 0.5, 0.5, 0.2921], ["Ga", 0.6667, 0.8333, 0.2921], ["Ga", 0.5, 0.0, 0.2921], ["Ga", 0.6667, 0.3333, 0.2921], ["Ga", 0.8333, 0.6667, 0.2921], ["Ga", 0.8333, 0.1667, 0.2921], ["N", 0.1667, 0.6667, 0.2815], ["N", 0.3333, 1.0, 0.2815], ["N", 0.1667, 0.1667, 0.2815], ["N", 0.3333, 0.5, 0.2815], ["N", 0.5, 0.8333, 0.2815], ["N", 0.5, 0.3333, 0.2815], ["N", 0.6667, 0.6667, 0.2815], ["N", 0.8333, 1.0, 0.2815], ["N", 0.6667, 0.1667, 0.2815], ["N", 0.8333, 0.5, 0.2815], ["N", 0.0, 0.8333, 0.2815], ["N", 1.0, 0.3333, 0.2815], ["H", 0.3333, 1.0, 0.2646], ["H", 0.1667, 0.1667, 0.2646], ["H", 0.3333, 0.5, 0.2646], ["H", 0.5, 0.8333, 0.2646], ["H", 0.6667, 0.6667, 0.2646], ["H", 0.6667, 0.1667, 0.2646], ["H", 0.8333, 0.5, 0.2646], ["H", 0.0, 0.8333, 0.2646], ["H", 1.0, 0.3333, 0.2646], ["Ga", 0.9992, 0.4964, 0.9963], ["Ga", 0.1651, 0.833, 0.9973], ["Ga", 0.0032, 0.0067, 0.9976], ["Ga", 0.1813, 0.3384, 0.999], ["Ga", 0.3329, 0.6783, 0.9981], ["Ga", 0.3351, 0.1697, 0.0057], ["Ga", 0.4985, 0.5036, 0.006], ["Ga", 0.6722, 0.8348, 0.9979], ["Ga", 0.5023, 0.0033, 0.0081], ["Ga", 0.6572, 0.3224, 0.998], ["Ga", 0.8298, 0.6601, 0.9983], ["Ga", 0.8349, 0.1657, 0.9977], ["N", 0.1626, 0.667, 0.0096], ["N", 0.3321, 0.0003, 0.0112], ["N", 0.1688, 0.1683, 0.0115], ["N", 0.3358, 0.5121, 0.0111], ["N", 0.5039, 0.836, 0.011], ["N", 0.5009, 0.3372, 0.0119], ["N", 0.6685, 0.6684, 0.0107], ["N", 0.8354, 0.0009, 0.0099], ["N", 0.6711, 0.1692, 0.0115], ["N", 0.8283, 0.4907, 0.0089], ["N", 0.998, 0.8335, 0.009], ["N", 0.0067, 0.3324, 0.0087], ["Ga", 0.1649, 0.6659, 0.0417], ["Ga", 0.33, 0.9976, 0.0442], ["Ga", 0.1637, 0.1663, 0.0434], ["Ga", 0.331, 0.5015, 0.0433], ["Ga", 0.5006, 0.83, 0.0433], ["Ga", 0.5023, 0.3343, 0.0443], ["Ga", 0.6701, 0.6697, 0.0431], ["Ga", 0.8339, 0.0006, 0.0419], ["Ga", 0.6712, 0.1703, 0.0436], ["Ga", 0.8339, 0.4993, 0.0415], ["Ga", 0.9995, 0.8337, 0.0415], ["Ga", 0.0007, 0.3338, 0.0414], ["N", 0.0, 0.5, 0.0535], ["N", 0.1667, 0.8333, 0.0535], ["N", 0.0, 0.0, 0.0535], ["N", 0.1667, 0.3333, 0.0535], ["N", 0.3333, 0.6667, 0.0535], ["N", 0.3333, 0.1667, 0.0535], ["N", 0.5, 0.5, 0.0535], ["N", 0.6667, 0.8333, 0.0535], ["N", 0.5, 0.0, 0.0535], ["N", 0.6667, 0.3333, 0.0535], ["N", 0.8333, 0.6667, 0.0535], ["N", 0.8333, 0.1667, 0.0535], ["Ga", 0.0, 0.5, 0.0859], ["Ga", 0.1667, 0.8333, 0.0859], ["Ga", 0.0, 0.0, 0.0859], ["Ga", 0.1667, 0.3333, 0.0859], ["Ga", 0.3333, 0.6667, 0.0859], ["Ga", 0.3333, 0.1667, 0.0859], ["Ga", 0.5, 0.5, 0.0859], ["Ga", 0.6667, 0.8333, 0.0859], ["Ga", 0.5, 0.0, 0.0859], ["Ga", 0.6667, 0.3333, 0.0859], ["Ga", 0.8333, 0.6667, 0.0859], ["Ga", 0.8333, 0.1667, 0.0859], ["N", 0.1667, 0.6667, 0.0964], ["N", 0.3333, 1.0, 0.0964], ["N", 0.1667, 0.1667, 0.0964], ["N", 0.3333, 0.5, 0.0964], ["N", 0.5, 0.8333, 0.0964], ["N", 0.5, 0.3333, 0.0964], ["N", 0.6667, 0.6667, 0.0964], ["N", 0.8333, 1.0, 0.0964], ["N", 0.6667, 0.1667, 0.0964], ["N", 0.8333, 0.5, 0.0964], ["N", 0.0, 0.8333, 0.0964], ["N", 1.0, 0.3333, 0.0964], ["Ga", 0.1667, 0.6667, 0.1288], ["Ga", 0.3333, 1.0, 0.1288], ["Ga", 0.1667, 0.1667, 0.1288], ["Ga", 0.3333, 0.5, 0.1288], ["Ga", 0.5, 0.8333, 0.1288], ["Ga", 0.5, 0.3333, 0.1288], ["Ga", 0.6667, 0.6667, 0.1288], ["Ga", 0.8333, 1.0, 0.1288], ["Ga", 0.6667, 0.1667, 0.1288], ["Ga", 0.8333, 0.5, 0.1288], ["Ga", 0.0, 0.8333, 0.1288], ["Ga", 1.0, 0.3333, 0.1288], ["N", 0.0, 0.5, 0.1394], ["N", 0.1667, 0.8333, 0.1394], ["N", 0.0, 0.0, 0.1394], ["N", 0.1667, 0.3333, 0.1394], ["N", 0.3333, 0.6667, 0.1394], ["N", 0.3333, 0.1667, 0.1394], ["N", 0.5, 0.5, 0.1394], ["N", 0.6667, 0.8333, 0.1394], ["N", 0.5, 0.0, 0.1394], ["N", 0.6667, 0.3333, 0.1394], ["N", 0.8333, 0.6667, 0.1394], ["N", 0.8333, 0.1667, 0.1394], ["Ga", 0.0, 0.5, 0.1717], ["Ga", 0.1667, 0.8333, 0.1717], ["Ga", 0.0, 0.0, 0.1717], ["Ga", 0.1667, 0.3333, 0.1717], ["Ga", 0.3333, 0.6667, 0.1717], ["Ga", 0.3333, 0.1667, 0.1717], ["Ga", 0.5, 0.5, 0.1717], ["Ga", 0.6667, 0.8333, 0.1717], ["Ga", 0.5, 0.0, 0.1717], ["Ga", 0.6667, 0.3333, 0.1717], ["Ga", 0.8333, 0.6667, 0.1717], ["Ga", 0.8333, 0.1667, 0.1717], ["N", 0.1667, 0.6667, 0.1823], ["N", 0.3333, 1.0, 0.1823], ["N", 0.1667, 0.1667, 0.1823], ["N", 0.3333, 0.5, 0.1823], ["N", 0.5, 0.8333, 0.1823], ["N", 0.5, 0.3333, 0.1823], ["N", 0.6667, 0.6667, 0.1823], ["N", 0.8333, 1.0, 0.1823], ["N", 0.6667, 0.1667, 0.1823], ["N", 0.8333, 0.5, 0.1823], ["N", 0.0, 0.8333, 0.1823], ["N", 1.0, 0.3333, 0.1823], ["H", 0.3333, 1.0, 0.1992], ["H", 0.1667, 0.1667, 0.1992], ["H", 0.3333, 0.5, 0.1992], ["H", 0.5, 0.8333, 0.1992], ["H", 0.6667, 0.6667, 0.1992], ["H", 0.6667, 0.1667, 0.1992], ["H", 0.8333, 0.5, 0.1992], ["H", 0.0, 0.8333, 0.1992], ["H", 1.0, 0.3333, 0.1992], ["Ca", 0.9844, 0.8377, 0.9537], ["Ca", 0.9275, 0.3363, 0.6716], ["O", 0.4543, 0.0387, 0.4938], ["O", 0.1125, 0.299, 0.4969], ["Ba", 0.0972, 0.9112, 0.8952], ["O", 0.7287, 0.3269, 0.4941], ["O", 0.6473, 0.5495, 0.6108], ["O", 0.7444, 0.4305, 0.6649], ["Ba", 0.5715, 0.9747, 0.9561], ["Ba", 0.973, 0.4498, 0.5174], ["Ca", 0.594, 0.6772, 0.6927], ["O", 0.2177, 0.0236, 0.7315], ["Ca", 0.8384, 0.3038, 0.5674], ["Ba", 0.9324, 0.0019, 0.673], ["Ba", 0.3159, 0.2277, 0.7029], ["O", 0.7065, 0.2305, 0.6021], ["O", 0.2699, 0.334, 0.593], ["O", 0.322, 0.6372, 0.606], ["Ca", 0.3207, 0.8391, 0.5138], ["O", 0.7489, 0.1058, 0.6551], ["O", 0.7874, 0.4497, 0.5432], ["O", 0.0351, 0.0446, 0.9684], ["O", 0.3749, 0.4539, 0.8535], ["O", 0.8502, 0.0137, 0.7122], ["Ba", 0.2837, 0.8713, 0.7021], ["Ca", 0.0805, 0.1198, 0.5931], ["O", 0.4992, 0.3984, 0.9282], ["O", 0.0406, 0.7564, 0.9238], ["Ca", 0.1634, 0.6627, 0.946], ["O", 0.184, 0.8628, 0.9679], ["Ca", 0.4728, 0.7223, 0.7441], ["O", 0.0247, 0.0843, 0.6292], ["Ba", 0.3263, 0.7542, 0.5678], ["Ca", 0.5033, 0.6257, 0.5927], ["Ca", 0.6444, 0.0207, 0.7067], ["O", 0.5333, 0.9176, 0.5376], ["O", 0.8532, 0.2024, 0.5348], ["O", 0.3252, 0.5032, 0.7264], ["O", 0.35, 0.7189, 0.969], ["Ba", 0.4492, 0.5744, 0.9495], ["O", 0.049, 0.5085, 0.5706], ["Ca", 0.2237, 0.9925, 0.5625], ["Ba", 0.9277, 0.8576, 0.729], ["Ba", 0.042, 0.2823, 0.9473], ["O", 0.4814, 0.797, 0.6876], ["O", 0.2341, 0.5123, 0.9269], ["O", 0.1011, 0.2847, 0.6842], ["Ca", 0.2716, 0.5264, 0.6924], ["O", 0.37, 0.0038, 0.5881], ["O", 0.6516, 0.8245, 0.9685], ["Ca", 0.6461, 0.1081, 0.5153], ["Ca", 0.5858, 0.4937, 0.6496], ["O", 0.7058, 0.754, 0.658], ["O", 0.8417, 0.8921, 0.5354], ["Ba", 0.8302, 0.8133, 0.6187], ["O", 0.1371, 0.7905, 0.4933], ["O", 0.0147, 0.8426, 0.6922], ["Ca", 0.5559, 0.1613, 0.6548], ["Ba", 0.0043, 0.2621, 0.7233], ["Ca", 0.5827, 0.8774, 0.6548], ["Ba", 0.3282, 0.3893, 0.8941], ["Ba", 0.2301, 0.6714, 0.6425], ["O", 0.7343, 0.0125, 0.4881], ["O", 0.5182, 0.316, 0.7308], ["O", 0.0385, 0.0018, 0.493], ["O", 0.484, 0.1234, 0.6902], ["O", 0.0008, 0.4876, 0.9664], ["Ca", 0.9494, 0.655, 0.6723], ["Ba", 0.4246, 0.0944, 0.7522], ["O", 0.4339, 0.2559, 0.6365], ["O", 0.4292, 0.4786, 0.6746], ["O", 0.26, 0.3531, 0.9717], ["O", 0.483, 0.449, 0.4965], ["O", 0.4357, 0.9417, 0.6384], ["Ca", 0.7634, 0.9857, 0.5613], ["Ba", 0.4899, 0.2943, 0.5949], ["O", 0.8007, 0.1576, 0.9683], ["O", 0.1458, 0.8029, 0.5413], ["O", 0.478, 0.9243, 0.7349], ["O", 0.3583, 0.6844, 0.4961], ["Ba", 0.5716, 0.72, 0.5217], ["O", 0.0254, 0.7179, 0.637], ["Ca", 0.4987, 0.4888, 0.7458], ["O", 0.2737, 0.1828, 0.5435], ["Ba", 0.3152, 0.1768, 0.9486], ["O", 0.6484, 0.6876, 0.729], ["O", 0.8121, 0.6497, 0.4959], ["O", 0.571, 0.2545, 0.9713], ["Ba", 0.7374, 0.4457, 0.9436], ["O", 0.022, 0.389, 0.6318], ["Ba", 0.2228, 0.3698, 0.551], ["Ca", 0.9859, 0.8197, 0.5152], ["Ca", 0.132, 0.4342, 0.5981], ["Ca", 0.668, 0.4593, 0.514], ["Ba", 0.4056, 0.5432, 0.8171], ["Ca", 0.9261, 0.0843, 0.5131], ["O", 0.1015, 0.578, 0.6804], ["O", 0.9391, 0.1891, 0.5833], ["O", 0.1764, 0.1247, 0.9125], ["Ba", 0.2335, 0.32, 0.6436], ["Ba", 0.8405, 0.4708, 0.6229], ["Ba", 0.9369, 0.6629, 0.5677], ["Ca", 0.5426, 0.9963, 0.6049], ["Ba", 0.2186, 0.9677, 0.6238], ["O", 0.807, 0.6446, 0.9687], ["Ba", 0.2983, 0.179, 0.5051], ["Ca", 0.8612, 0.166, 0.6207], ["O", 0.6571, 0.8749, 0.5953], ["Ca", 0.6591, 0.3315, 0.7021], ["O", 0.8099, 0.2645, 0.706], ["O", 0.4361, 0.5993, 0.5566], ["O", 0.464, 0.5892, 0.777], ["O", 0.0521, 0.9072, 0.588]]}, "definitions": "The barrier for holes is the channel's valence edge less the insulator's, and that for electrons is the insulator's conduction edge less the channel's. By our own rule, the glass's valence edge passes over one filled level for every 20 anions, which in oxides usually puts it 0.2 to 0.7 eV under the highest, and with nitrogen can put it further. Its conduction edge passes over up to as many empty levels that are spread over fewer than ten atoms.", "run_times": ["r²SCAN and HSE06 on the channel's crystal (4 atoms): 11 s on 16 vCPUs (Intel Xeon).", "melt, quench and vibrations of the glass with PET-MAD, 6 runs (100 atoms): 891 to 988 s each on 4 vCPUs (Intel Xeon).", "r²SCAN relaxation of the glass in the DFT code, 6 runs (100 atoms): 299 to 728 s each on 16 vCPUs (AMD EPYC, Intel Xeon).", "levels of the glass in the DFT code, once with HSE06 and twice with dielectric-dependent PBE0, 6 runs (100 atoms): 329 to 608 s each on 16 vCPUs (AMD EPYC, Intel Xeon).", "melt and quench of the insulator on the channel with PET-MAD, 10 runs (281 atoms): 590 to 2,289 s each on 16 vCPUs (AMD EPYC, Intel Xeon).", "r²SCAN relaxation of the stack in the DFT code, 10 runs (371 atoms): 544 to 1,800 s each on 16 vCPUs (AMD EPYC, Intel Xeon)."]}